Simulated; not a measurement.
{"formula": "Ag2BeSnSe4", "space_group": "I-4", "property": "spin–orbit splittings at the band edges", "method": {"name": "r²SCAN with spin–orbit coupling", "program": "dft", "known_error": "In our tests on 11 semiconductors with no atom heavier than tellurium, r²SCAN's split-off energies were typically 5% under the measured ones (in Carrier and Wei, arXiv:cond-mat/0403409), while its gaps are usually too narrow, and its spin splittings have had only one test against measurement (Sakano et al., arXiv:1205.3005)."}, "notes": ["The bands, and so the gap, were made self-consistent with spin–orbit coupling, with no atom moved.", "Coordinates of k are in the reciprocal axes of the conventional cell.", "The remaining notes are on the crystal's structure and ground state.", "r²SCAN+rVV10 puts Cu's and Ag's filled d levels too high, so such a compound's gap is typically 0.6 to 1.1 eV too narrow, and can close."], "values": {"r²SCAN_gap_without_the_coupling_eV": 0.9, "r²SCAN_gap_with_the_coupling_eV": 0.85, "valence_top_at": "near k = (0.04, 0, 0)", "conduction_bottom_at": "Γ", "valence_split_off_energy_eV": 0.23, "valence_spin_splitting_meV": 38, "valence_spin_splitting_coefficient_α_eV_Å": 0.41, "conduction_spin_splitting_meV": 0, "conduction_spin_splitting_coefficient_α_eV_Å": "under 0.05"}, "structure": {"cell": {"a": 5.966, "c": 10.841}, "sites": [["Ag", "2a", 0, 0, 0], ["Ag", "2c", 0, 0.5, 0.25], ["Be", "2b", 0, 0, 0.5], ["Sn", "2d", 0, 0.5, 0.75], ["Se", "8g", 0.216, 0.227, 0.6126]], "relaxed_in": "r²SCAN+rVV10", "starting_structure": "a calculated one from the Alexandria database"}, "ground_state": {"method": "r²SCAN+rVV10", "program": "dft", "energy_above_hull_meV_per_atom": 15, "magnetic_order": "none"}, "notes_on_the_results": {"notes": ["Without the coupling, the valence edge at Γ has three levels within 193 meV. With it, the second pair of levels there lies 151 meV lower than the first, and the third 341 meV lower. That fits one threefold level which the crystal field has split, with a split-off energy of 226 meV, though the levels' orbitals weren't examined.", "Without the coupling, the conduction edge isn't a threefold level that lies clear of the other bands, so it gets no split-off energy.", "Spins at the valence edge: the band's two branches lie 38 meV apart. The edge lies 0.044 Å⁻¹ from Γ, where time reversal makes them meet, and 9.2 meV higher than the band there. Near Γ they part by 2αk, with a linear coefficient α of 0.41 eV Å across [0 0 1] and next to nothing along it. The spins turn the opposite way to k as k goes round the point, in Dresselhaus's pattern. Their component along any one axis makes up at most 50% of their squared length, with each direction of k weighted by its splitting squared.", "Spins at the conduction edge: the band's two branches lie within 1 meV of each other. Near Γ they have no splitting that is linear in k, or one with a coefficient under 0.05 eV Å."]}, "run_times": {"this_property": ["r²SCAN single point, 2 runs (8 atoms): 5 s (4×4×4 k-mesh) and 10 s (200 k-points) on 4 vCPUs (AMD EPYC).", "r²SCAN single point with band energies, 2 runs (8 atoms, 128 k-points): 21 s (bands at 3 k-points) and 44 s (bands at 97 k-points) on 4 vCPUs (Intel Xeon).", "r²SCAN+SOC single point with band energies (8 atoms, 75 k-points, with a search for the band edges): 3.1 min on 16 vCPUs (Intel Xeon).", "Together these used 54 vCPU-minutes."]}}